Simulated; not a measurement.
{"formula": "KZn(O2)Cl3", "space_group": "P2_1/c", "property": "orbital make-up of the electronic states", "method": {"name": "r²SCAN+rVV10, with Löwdin's projections of the states", "program": "our DFT code", "known_error": "In our tests on 61 crystals, our DFT code and VASP agreed within 0.05 eV on a centre and 1 point on a share nine times in ten, but another choice of orbitals often changes a share by 10 to 60% of itself, and typically moves a centre by 0.1 eV, or by 0.3 for an early metal's d and 0.7 for a metal's p."}, "notes": ["Our DFT code projects the states on free atoms' orbitals, made orthogonal by Löwdin's method, and our own script averages over energy, so counts and shares are approximate.", "A shell's centre is the mean energy of the middle 80% of its filled states, over all its element's atoms, and its marks are the means around their 10% and 90% points. Its count includes its share of the bonds, so a formally empty shell has one too.", "What a shell has below the lowest energy that is counted, as in the 2s bands of N, O and F, is left out, so its count can be short.", "In our tests against measurement (in arXiv:1505.05245 and arXiv:2007.11150), r²SCAN put the d states of Zn and Cd 1.6 to 3.2 eV too high.", "Energies are from the valence-band top, and states are counted down to −12 eV, or −17 for K 3p and Zn 3d. A shell may have gaps between its marks, so its centre is a mean and needn't be a level. Weight in a distant band can pull a mark far out, and the centre too.", "The shares of the highest filled and the lowest empty state are means over any states that are degenerate with them. Those within 0.3 eV can differ, since a flatter band nearby can outweigh that state.", "The rest of the states lies in shells that aren't named, such as most elements' outer s, or in no orbital, as between the atoms. Most metals' empty p shells aren't projected on, so their neighbours' counts and shares take in part of that weight.", "The remaining notes are on the crystal's structure and ground state.", "Where the moments lie on non-metals, the gap in r²SCAN+rVV10 can be far narrower than a hybrid functional's.", "r²SCAN+rVV10 can choose the wrong magnetic order, or give one to a crystal that really has none."], "caution": "The crystal's structure or ground state is in some doubt; see the notes after the results.", "values": {"filled_shells": {"K 3p": {"electrons_per_atom": 6.0, "centre_eV": -11.24, "lower_mark_eV": -11.3, "upper_mark_eV": -11.2}, "Zn 3d": {"electrons_per_atom": 10.0, "centre_eV": -4.89, "lower_mark_eV": -5.0, "upper_mark_eV": -3.6}, "Cl 3p": {"electrons_per_atom": 5.7, "centre_eV": -1.23, "lower_mark_eV": -3.4, "upper_mark_eV": -0.4}, "O 2p": {"electrons_per_atom": 3.7, "centre_eV": -4.74, "lower_mark_eV": -7.2, "upper_mark_eV": -0.2}}, "shares_within_0.3_eV_of_the_valence_band_top_percent": {"Cl 3p": 51, "O 2p": 47, "Zn 3d": 2, "the rest": 1}, "shares_within_0.3_eV_of_the_conduction_band_bottom_percent": {"O 2p": 97, "Cl 3p": 1, "the rest": 2}, "shares_of_the_highest_filled_state_percent": {"O 2p": 54, "Cl 3p": 45, "Zn 3d": 1}, "shares_of_the_lowest_empty_state_percent": {"O 2p": 97, "the rest": 2}, "other_spins_edge_below_the_valence_band_top_eV": 0.24, "other_spins_edge_above_the_conduction_band_bottom_eV": 2.45, "top_and_bottom_have_opposite_spins": true}, "structure": {"cell": {"a": 6.143, "b": 10.559, "c": 11.043, "beta": 99.45}, "sites": [["K", "4e", 0.0901, 0.1764, 0.3279], ["Zn", "4e", 0.4785, 0.6065, 0.889], ["Cl", "4e", 0.2016, 0.5908, 0.7365], ["Cl", "4e", 0.2634, 0.2525, 0.5947], ["Cl", "4e", 0.3611, 0.5978, 0.0827], ["O", "4e", 0.2441, 0.5853, 0.3976], ["O", "4e", 0.3312, 0.0147, 0.8833]], "relaxed_in": "r²SCAN+rVV10", "starting_structure": "a calculated one from the Alexandria database"}, "ground_state": {"method": "r²SCAN+rVV10", "program": "our DFT code", "energy_above_hull_meV_per_atom": 29, "magnetic_order": "ferromagnetic", "kind_of_order_is_decided_in_this_method": false}, "notes_on_the_results": {"notes": ["The highest energy at which K 3p holds most of the states is −11.10 eV, and the next band begins 3.70 eV above that.", "The remaining notes are on the crystal's structure and ground state.", "The magnetic order is undecided, since the lowest states are too close to rank with confidence.", "The gap depends on the order: in r²SCAN+rVV10 and on the same k-points, another state, with opposed spins and no net moment, has a gap that is 0.06 eV wider."]}, "run_times": {"this_property": ["Our DFT code, r²SCAN+rVV10 single point with density of states (28 atoms, 36 k-points, 270-point k-mesh for the density of states, spin-polarised): 4.8 min on 16 vCPUs (Intel Xeon)."]}}